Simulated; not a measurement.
{"series": "Permittivity and gap: Ruddlesden–Popper Baₙ₊₁SnₙO₃ₙ₊₁, stress-free", "what_changes": "n", "about": "These values are gathered from the members' own records, and the series may have further members that aren't given here. A pair of members is compared in the methods that have both. The methods disagree on it if two put it in opposite orders, each by more than any stated margin, and it's otherwise too close to tell if one is within that margin. Signs are counted likewise. A percentage is null where the mean size is within the margin. Agreement between methods doesn't show that they're right.", "quantities": [{"quantity": "1000 over the mean static permittivity", "methods_and_checks": ["DFT in VASP at 0 K, in small ordered cells, from structures that the learned potential PET-MAD proposed. Each functional has its own relaxations. A ferroelectric cell's permittivity is that of one frozen domain. So a dopant or strain that makes it more polar can lower it here, and yet raise it at room temperature, by bringing the Curie point nearer. No such permittivity has a check against measurements. Of the checks against measurements that bear on such cells, r²SCAN+rVV10 passed 2 and missed none, as the members' records say."], "members": [{"member": "1", "r²SCAN+rVV10": 58.4, "PBEsol": 50.1, "LDA": 54.0}, {"member": "2", "r²SCAN+rVV10": 58.5, "PBEsol": 49.9, "LDA": 53.8}, {"member": "3", "r²SCAN+rVV10": 57.7, "PBEsol": 48.9, "LDA": 52.4}, {"member": "4", "note": "Its own record lists a doubt.", "r²SCAN+rVV10": 57.2, "PBEsol": 48.1, "LDA": 51.6}, {"member": "∞, the perovskite", "note": "Its own record lists a doubt.", "r²SCAN+rVV10": 54.6, "PBEsol": 46.8, "LDA": 49.2}], "agreement": {"margin": 0.6, "all methods": {"on_each_member's_sign": {"agree": 5, "disagree": 0}, "on_each_pair's_order": {"agree": 8, "disagree": 0, "too_close_to_tell": 2}}, "PBEsol against r²SCAN+rVV10": {"on_each_member's_sign": {"agree": 5, "disagree": 0}, "on_each_pair's_order": {"agree": 8, "disagree": 0, "too_close_to_tell": 2}, "mean_difference": -8.52, "mean_absolute_difference_as_percent_of_the_mean_size": 14.9, "mean_absolute_difference_in_changes_between_members_as_percent_of_their_mean_size": 34.4}, "LDA against r²SCAN+rVV10": {"on_each_member's_sign": {"agree": 5, "disagree": 0}, "on_each_pair's_order": {"agree": 8, "disagree": 0, "too_close_to_tell": 2}, "mean_difference": -5.08, "mean_absolute_difference_as_percent_of_the_mean_size": 8.9, "mean_absolute_difference_in_changes_between_members_as_percent_of_their_mean_size": 34.4}}}, {"quantity": "the permittivity between fields of ±1 MV/cm along the most polarisable axis", "methods_and_checks": ["DFT in VASP at 0 K, in small ordered cells, from structures that the learned potential PET-MAD proposed. Each functional has its own relaxations. For such cells it has no check against measurements."], "members": [{"member": "1", "r²SCAN+rVV10": 19.2, "PBEsol": 22.8, "LDA": 21.0}, {"member": "2", "r²SCAN+rVV10": 18.5, "PBEsol": 22.2, "LDA": 20.4}, {"member": "3", "r²SCAN+rVV10": 18.4, "PBEsol": 22.2, "LDA": 20.5}, {"member": "4", "note": "Its own record lists a doubt.", "r²SCAN+rVV10": 18.4, "PBEsol": 22.2, "LDA": 20.6}, {"member": "∞, the perovskite", "note": "Its own record lists a doubt.", "r²SCAN+rVV10": 18.3, "PBEsol": 21.4, "LDA": 20.4}], "agreement": {"margin": 0.6, "all methods": {"on_each_member's_sign": {"agree": 5, "disagree": 0}, "on_each_pair's_order": {"agree": 0, "disagree": 0, "too_close_to_tell": 10}}, "PBEsol against r²SCAN+rVV10": {"on_each_member's_sign": {"agree": 5, "disagree": 0}, "on_each_pair's_order": {"agree": 1, "disagree": 0, "too_close_to_tell": 9}, "mean_difference": 3.6, "mean_absolute_difference_as_percent_of_the_mean_size": 19.4, "mean_absolute_difference_in_changes_between_members_as_percent_of_their_mean_size": null}, "LDA against r²SCAN+rVV10": {"on_each_member's_sign": {"agree": 5, "disagree": 0}, "on_each_pair's_order": {"agree": 0, "disagree": 0, "too_close_to_tell": 10}, "mean_difference": 2.02, "mean_absolute_difference_as_percent_of_the_mean_size": 10.9, "mean_absolute_difference_in_changes_between_members_as_percent_of_their_mean_size": null}}}, {"quantity": "the gap, in eV", "methods_and_checks": ["DFT in VASP at 0 K, in small ordered cells, from structures that the learned potential PET-MAD proposed. Each functional has its own relaxations, but for the hybrids and any G₀W₀, which are on the r²SCAN+rVV10 structures. Of the checks against measurements that bear on such cells, HSE06 passed 1 and missed none, as the members' records say."], "members": [{"member": "1", "r²SCAN+rVV10": 3.49, "PBEsol": 2.81, "LDA": 3.02, "HSE06": 4.48, "dielectric-dependent hybrid": 5.01, "G₀W₀": 4.64}, {"member": "2", "r²SCAN+rVV10": 2.66, "PBEsol": 1.96, "LDA": 2.23, "HSE06": 3.64, "dielectric-dependent hybrid": 4.08}, {"member": "3", "r²SCAN+rVV10": 2.25, "PBEsol": 1.53, "LDA": 1.82, "HSE06": 3.23, "dielectric-dependent hybrid": 3.61}, {"member": "4", "note": "Its own record lists a doubt.", "r²SCAN+rVV10": 2.04, "PBEsol": 1.31, "LDA": 1.6, "HSE06": 3.02, "dielectric-dependent hybrid": 3.36}, {"member": "∞, the perovskite", "note": "Its own record lists a doubt.", "r²SCAN+rVV10": 1.62, "PBEsol": 0.97, "LDA": 1.22, "HSE06": 2.63, "dielectric-dependent hybrid": 2.9, "G₀W₀": 2.7}], "agreement": {"margin": 0.02, "all methods": {"on_each_member's_sign": {"agree": 5, "disagree": 0}, "on_each_pair's_order": {"agree": 10, "disagree": 0}}, "PBEsol against r²SCAN+rVV10": {"on_each_member's_sign": {"agree": 5, "disagree": 0}, "on_each_pair's_order": {"agree": 10, "disagree": 0}, "mean_difference": -0.696, "mean_absolute_difference_as_percent_of_the_mean_size": 28.9, "mean_absolute_difference_in_changes_between_members_as_percent_of_their_mean_size": 4.6}, "LDA against r²SCAN+rVV10": {"on_each_member's_sign": {"agree": 5, "disagree": 0}, "on_each_pair's_order": {"agree": 10, "disagree": 0}, "mean_difference": -0.434, "mean_absolute_difference_as_percent_of_the_mean_size": 18.0, "mean_absolute_difference_in_changes_between_members_as_percent_of_their_mean_size": 3.4}, "HSE06 against r²SCAN+rVV10": {"on_each_member's_sign": {"agree": 5, "disagree": 0}, "on_each_pair's_order": {"agree": 10, "disagree": 0}, "mean_difference": 0.988, "mean_absolute_difference_as_percent_of_the_mean_size": 41.0, "mean_absolute_difference_in_changes_between_members_as_percent_of_their_mean_size": 1.6}, "dielectric-dependent hybrid against r²SCAN+rVV10": {"on_each_member's_sign": {"agree": 5, "disagree": 0}, "on_each_pair's_order": {"agree": 10, "disagree": 0}, "mean_difference": 1.38, "mean_absolute_difference_as_percent_of_the_mean_size": 57.2, "mean_absolute_difference_in_changes_between_members_as_percent_of_their_mean_size": 13.3}, "G₀W₀ against r²SCAN+rVV10": {"on_each_member's_sign": {"agree": 2, "disagree": 0}, "on_each_pair's_order": {"agree": 1, "disagree": 0}, "mean_difference": 1.11, "mean_absolute_difference_as_percent_of_the_mean_size": 43.6, "mean_absolute_difference_in_changes_between_members_as_percent_of_their_mean_size": 3.7}}}]}